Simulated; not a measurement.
{"formula": "LaRh2As2", "space_group": "P4/nmm", "property": "a calculation that gave no result", "of": {"calculation": "magnetocrystalline anisotropy", "settings": {"functional": "r2SCAN", "self-consistent": false}}, "method": {"name": "magnetocrystalline anisotropy, for the crystal as relaxed in r²SCAN", "program": "dft"}, "caution": "The crystal's structure or ground state is in some doubt; see the notes after the results.", "structure": {"origin_choice": 2, "cell": {"a": 4.348, "c": 9.859}, "sites": [["La", "2c", 0.25, 0.25, 0.2553], ["Rh", "2a", 0.75, 0.25, 0], ["Rh", "2c", 0.25, 0.25, 0.6156], ["As", "2b", 0.75, 0.25, 0.5], ["As", "2c", 0.25, 0.25, 0.8662]], "relaxed_in": "r²SCAN", "starting_structure": "a calculated one from the Materials Project"}, "ground_state": {"method": "r²SCAN", "program": "dft", "energy_above_hull_meV_per_atom": 0, "magnetic_order": "antiferromagnetic", "kind_of_order_is_decided_in_this_method": false}, "notes_on_the_results": {"notes": ["The anisotropy is not settled, since the spins' response to spin–orbit coupling could not be solved.", "The remaining notes are on the crystal's structure and ground state.", "The magnetic order is undecided, since the lowest states are too close to rank with confidence. DFT often gives a metal weak moments that the real one lacks, so this one's may not be real.", "The ground state leaves out spin–orbit coupling, which is strong on Rh, and can change or remove the moments, and with them the order and any gap."]}, "run_times": {"this_calculation": ["r²SCAN single point with force-theorem magnetic anisotropy, stopped by an error (20 atoms, 98 k-points, spin-polarised): 65 s on 16 vCPUs (AMD EPYC)."]}}